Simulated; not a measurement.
{"formula": "Pd3Si", "space_group": "Pnma", "property": "relaxed structure and ground state", "method": {"name": "r²SCAN", "program": "VASP 6.6.1", "in_general": "The crystal is relaxed with density functional theory in VASP, a plane-wave PAW code, using r²SCAN, a meta-GGA functional, with spin. DFT starts from a learned potential's guess (PET-MAD or PET-OMat) where that lies near the starting structure, and from the starting structure too where the guess goes far. A few collinear magnetic orders are tried wherever a moment survives, and the relaxation keeps the starting symmetry unless such an order lowers it. All this is at 0 K, for perfectly ordered crystals, without zero-point energy, spin–orbit coupling, a Hubbard U or long-range dispersion forces. VASP gives the energies, forces and stresses, and our own optimiser moves the atoms and the cell, with the stress corrected for the finite cutoff."}, "structure": {"cell": {"a": 5.86, "b": 7.543, "c": 5.26}, "sites": [["Pd", "4c", 0.0069, 0.25, 0.099], ["Pd", "8d", 0.1779, 0.0531, 0.6738], ["Si", "4c", 0.3918, 0.25, 0.9673]], "relaxed_in": "r²SCAN", "starting_structure": "a calculated one from the Materials Project", "before_relaxation": {"space_group": "Pnma", "cell": {"a": 5.823, "b": 7.556, "c": 5.292}, "sites": [["Pd", "4c", 0.0054, 0.25, 0.0965], ["Pd", "8d", 0.1783, 0.0521, 0.6769], ["Si", "4c", 0.394, 0.25, 0.9701]]}}, "values": {"volume_Å3_per_atom": 14.53, "density_g_per_cm3": 9.92, "formation_energy_eV_per_atom": -0.605, "cohesive_energy_eV_per_atom": 4.84, "band_gap_eV": 0.0, "magnetic_order": "none"}, "notes_on_the_results": {"notes": ["Relaxed Pd₃Si: space group Pnma, 16 atoms in the primitive cell, 14.53 Å³ per atom, 9.92 g/cm³", "Neighbours: Pd1 has 2 Si at 2.36 and 2.38 Å (124° apart) and 8 Pd at 2.80 to 2.97 Å. Pd2 has 3 Si (1 at 2.36, 1 at 2.48 and 1 at 2.56 Å) and 10 Pd at 2.80 to 3.04 Å. Si has 8 Pd at 2.36 to 2.56 Å. The shortest Si–Si distance is 3.72 Å.", "DFT ends in this structure both from the starting structure and from a learned potential's guess.", "Formation energy: −0.605 eV per atom, from fcc Pd (space group Fm-3m, ferromagnetic in r²SCAN, unlike the real metal; the moments lower it by about 10 meV per atom) and Si (space group Fd-3m).", "Cohesive energy: 4.84 eV per atom, from free atoms. The elements' own are Pd 4.09, Si 4.67.", "Magnetism: no moments. No lower state came from starting with parallel spins.", "Band gap (r²SCAN): none, so it is a metal. Its electrons could fill whole bands, but these overlap the next by at least 0.71 eV. The density of states at the Fermi level, averaged over about 0.1 eV, is 0.20 per eV per atom."]}, "run_times": {"this_calculation": ["VASP, r²SCAN single point, 3 runs (16 atoms, light settings): from 5.1 min (96 k-points) to 6.5 min (24 k-points, spin-polarised) on 4 vCPUs (AMD EPYC), summing to 18 min.", "VASP, r²SCAN single point, 3 runs (16 atoms): from 4.0 min (96 k-points, spin-polarised, light settings) to 4.8 min (128 k-points) on 16 vCPUs, summing to 13 min.", "The learned potential PET-OMat, finite-difference Hessian to precondition DFT's relaxation, 3 runs (16 atoms): 11 to 14 s each on 4 vCPUs (AMD EPYC), summing to 38 s.", "VASP, r²SCAN relaxation, 3 runs (16 atoms): from 4.8 min (96 k-points, 2 steps) to 29 min (80 k-points, 9 steps) on 16 vCPUs, summing to 40 min.", "VASP, r²SCAN single point with band energies (16 atoms, 200 k-points, bands at 116 k-points): 10 min on 16 vCPUs (AMD EPYC).", "Together these used 18 vCPU-hours."]}}